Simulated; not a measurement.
{"formula": "La6AsTe5", "space_group": "C2/m", "property": "plasma frequency and Fermi velocity", "method": {"name": "r²SCAN+rVV10", "program": "The DFT code and BoltzTraP2 26.3.1", "known_error": "In our tests on 28 metals, its plasma frequencies missed the measured ones by 13% in the median and were mostly too high, most of all in the magnets Fe and FeSn, at 1.7 and 2.6 times the measured."}, "notes": ["BoltzTraP2 interpolated the bands from 9462 irreducible k-points. The sums over the Fermi surface are at 300 K, without spin–orbit coupling. The plasma frequency is Drude's, unscreened. All electrons are taken to have one mean free path λ, which isn't calculated. Correlations that make electrons heavier are left out."], "structure": {"cell": {"a": 7.868, "b": 13.591, "c": 7.858, "beta": 109.34}, "sites": [["La", "4i", 0.2343, 0, 0.7594], ["La", "8j", 0.2356, 0.1572, 0.2352], ["As", "2a", 0, 0, 0], ["Te", "2d", 0, 0.5, 0.5], ["Te", "4g", 0, 0.3345, 0], ["Te", "4h", 0, 0.1732, 0.5]], "relaxed_in": "r²SCAN+rVV10", "starting_structure": "a calculated one from the Alexandria database"}, "values": {"plasma_frequency_eV": 3.44, "rms_fermi_velocity_1e5_m_per_s": 5.21, "resistivity_times_mean_free_path_1e-16_ohm_m2": 22.5, "lowest_plasma_frequency_eV": 3.18, "highest_plasma_frequency_eV": 3.62, "resistivity_times_mean_free_path_along_best_axis_1e-16_ohm_m2": 20.7, "resistivity_times_mean_free_path_along_worst_axis_1e-16_ohm_m2": 25.5}, "ground_state": {"method": "r²SCAN+rVV10", "program": "dft", "energy_above_hull_meV_per_atom": 0, "magnetic_order": "none"}, "notes_on_the_results": {"notes": ["The plasma frequency is 3.62 eV at 6° from a, 3.50 along b and 3.18 at 6° from the normal to the ab plane, with a root mean square of 3.44. On their own k-mesh, these sums have 0.55 states per eV and atom at the Fermi level.", "The resistivity times λ is 20.7 × 10⁻¹⁶ Ω m² at 8° from a, 21.8 along b and 25.5 at 8° from the normal to the ab plane, with a harmonic mean of 22.5."]}, "run_times": {"this_property": ["r²SCAN+rVV10 single point with band energies, 18 runs (12 atoms, 5×5×5 k-mesh): from 17 s (bands at 64 k-points) to 2.1 min (bands at 1,577 k-points) on 16 vCPUs (AMD EPYC), summing to 21 min.", "BoltzTraP2, band interpolation and Boltzmann transport, 4 runs (12 atoms, 6 bands): from 5 s (64 irreducible k-points) to 7 s (1,106 irreducible k-points) on 4 vCPUs (Intel Xeon), summing to 25 s.", "BoltzTraP2, band interpolation and Boltzmann transport, 2 runs (12 atoms, 6 bands): 41 s (3,312 irreducible k-points) and 3.2 min (9,462 irreducible k-points) on 32 vCPUs.", "Together these used 7.8 vCPU-hours."]}}